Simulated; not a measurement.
{"formula": "Zr4PtZn", "space_group": "I422", "property": "electric field gradients and quadrupole couplings", "method": {"name": "r²SCAN", "program": "dft", "known_error": "In our tests on 74 crystals, 83 quadrupole couplings of various elements lay typically 10% from the measured ones, and within 25% four times in five, though small ones can be far off."}, "notes": ["Spin–orbit coupling is left out, which can move the gradients at and beside Pt. In our tests it moved some heavy elements' by next to nothing, and Bi's in Bi₂Se₃ by over half."], "caution": "Some of these results are doubtful; see the notes after them.", "structure": {"cell": {"a": 6.737, "c": 5.317}, "sites": [["Zr", "8j", 0.1574, 0.6574, 0.25], ["Pt", "2a", 0, 0, 0], ["Zn", "2b", 0, 0, 0.5]], "relaxed_in": "r²SCAN", "starting_structure": "a calculated one, made by putting other elements into a structure from the Materials Project or the Crystallography Open Database and relaxing it with the learned potential PET-OMat"}, "values": {"sites": null}, "ground_state": {"method": "r²SCAN", "program": "dft", "energy_above_hull_meV_per_atom": 22, "magnetic_order": "none"}, "notes_on_the_results": {"notes": ["The gradients are for atoms at rest. Vzz is the tensor's principal value of largest size, in 10²¹ V/m², and η its asymmetry. None is given as a value, since a gradient at Pt didn't settle.", "The gradient at Pt didn't settle, since its Vzz of about +0.61 changes by 0.40 on a coarser mesh of k-points.", "Vzz at other sites: Zr +6.46 (with η = 0.99, so of unsure sign), Zn +2.15.", "At another element's site that isn't called unsure, a coarser mesh of k-points may change the gradient by up to a quarter, or by 0.04 × 10²¹ V/m² where it is small."]}, "run_times": {"this_property": ["r²SCAN single point with electric field gradients (6 atoms, 16×16×16 k-mesh, 800 eV cutoff): 49 s on 16 vCPUs (AMD EPYC).", "r²SCAN single point with electric field gradients (6 atoms, 1,536 k-points, 800 eV cutoff): 76 s on 4 vCPUs (AMD EPYC).", "Together these used 18 vCPU-minutes."]}}